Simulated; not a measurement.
{"formula": "La3CoSn", "space_group": "P-1", "property": "electric field gradients and quadrupole couplings", "method": {"name": "r²SCAN", "program": "dft", "known_error": "In our tests on 74 crystals, 83 quadrupole couplings of various elements lay typically 10% from the measured ones, and within 25% four times in five, though small ones can be far off."}, "notes": ["The gradients are for atoms at rest. Vzz is the tensor's principal value of largest size. A coupling is the size of eQVzz/h, for the isotope's tabulated quadrupole moment Q (Stone, IAEA, INDC(NDS)-0833, 2021). A site's number counts its element's sites in the structure's order.", "Spin–orbit coupling is left out, which can move the gradients at and beside Sn. In our tests it moved some heavy elements' by next to nothing, and Bi's in Bi₂Se₃ by over half.", "At La1, La2, La3 and Sn, a coarser mesh of k-points may change the gradient by up to a quarter, or by 0.04 × 10²¹ V/m² where it is small.", "The remaining notes are on the crystal's structure and ground state.", "r²SCAN puts the magnetic metals Cr, Fe and Co too low in energy beside many of their compounds, so one that has been made can seem unstable, most of all where that element is among its competing phases."], "caution": "Some of these results are doubtful; see the notes after them.", "structure": {"cell": {"a": 6.159, "b": 6.959, "c": 7.249, "alpha": 107.98, "beta": 100.1, "gamma": 92.47}, "sites": [["La", "2i", 0.1746, 0.3858, 0.156], ["La", "2i", 0.2945, 0.3, 0.66], ["La", "2i", 0.3129, 0.854, 0.7673], ["Co", "2i", 0.438, 0.6897, 0.0094], ["Sn", "2i", 0.1898, 0.9027, 0.25]], "relaxed_in": "r²SCAN", "starting_structure": "a calculated one from the Alexandria database"}, "values": {"sites": {"La1": {"Vzz_1e21_V_per_m2": 7.67, "asymmetry": 0.98, "isotope": "139La", "quadrupole_coupling_size_MHz": 38.2, "highest_NQR_line_MHz": 7.34}, "La2": {"Vzz_1e21_V_per_m2": -12.7, "asymmetry": 0.95, "isotope": "139La", "quadrupole_coupling_size_MHz": 63.2, "highest_NQR_line_MHz": 12.2}, "La3": {"Vzz_1e21_V_per_m2": 16.3, "asymmetry": 0.36, "isotope": "139La", "quadrupole_coupling_size_MHz": 81.3, "highest_NQR_line_MHz": 17.2}, "Co": {"Vzz_1e21_V_per_m2": 11.5, "asymmetry": 0.21, "Vzz_axis": "at 16° to its shortest bond (to La)", "isotope": "59Co", "quadrupole_coupling_size_MHz": 117, "highest_NQR_line_MHz": 25.0}, "Sn": {"Vzz_1e21_V_per_m2": 6.1, "asymmetry": 0.84}}}, "ground_state": {"method": "r²SCAN", "program": "dft", "energy_above_hull_meV_per_atom": 67, "magnetic_order": "none"}, "notes_on_the_results": {"notes": ["By Löwdin's projections, Co's d orbitals hold 7.97 electrons, and dxy + dx²−y² − (dxz + dyz)/2 − dz² is +0.02, with z along the axis of Vzz. These counts move charge from anions to cations, so they compare only between sites with like neighbours, and to about 0.03 electron. A positive imbalance makes Vzz more positive, but uneven p orbitals, which aren't counted, often outweigh it.", "Where the asymmetry is near 1, Vzz's sign and axis say little.", "The remaining notes are on the crystal's structure and ground state.", "Another structure of this formula, one from Alexandria in space group Pm-3m, lies 38 meV per atom below the crystal."]}, "run_times": {"this_property": ["r²SCAN single point with electric field gradients, 2 runs (10 atoms): 81 s (693 k-points) and 2.2 min (1,404 k-points) on 16 vCPUs (Intel Xeon).", "r²SCAN single point (10 atoms, 336 k-points): 49 s on 16 vCPUs (Intel Xeon).", "Together these used 70 vCPU-minutes."]}}